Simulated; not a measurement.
{"title": "SiH₂ leaving (*Si)SiH₃, on Si₀.₅Ge₀.₅(100)-(2×1), with one H on each dimer atom (after 2 H₂), at site 6", "sort": "elimination of a divalent product", "process": "chemical etching, by neutral molecules or atoms in a vacuum, with no ions, light or solvent", "equation": "(*Si)SiH₃ → *SiH + SiH₂(g)", "notation": "A star marks an atom that is bound to the rest of the solid, a dot a dangling bond, and (g) one molecule or atom in the gas.", "surface": "Si₀.₅Ge₀.₅(100)-(2×1), with one H on each dimer atom. The surface had already been through (*GeH)(*Si)₂SiH + H₂(g) → (*Si)₂SiH₂ + *GeH₂. Then came (*Si)₂SiH₂ + H₂(g) → (*Si)SiH₃ + *SiH. Each earlier step gave the lowest such product that a search found, whatever its barrier.", "series": [{"series": "A surface atom hands back one end group and leaves with two (the atom's end groups: H₃; the atom's bonds to the solid: 1; the earlier steps: 2 × H₂; the group that moves: H)", "what_changes": "the surface and its site", "here": "Si₀.₅Ge₀.₅(100)-(2×1), with one H on each dimer atom; site 6; (*Si)SiH₃"}], "method": {"slab": "The slab was cut from the bulk crystal, with 7 atomic layers and an H-capped back. The lowest 2 layers and their H are held. For this record DFT relaxed all but the 32 held atoms of the slab's 84 (Ge₂₈Si₂₈H₂₈), in a periodic cell of 11.07 by 11.07 Å at 90° (1.22 nm²) that is 25 Å high. The cell's sides and the held atoms' places were set beforehand, with our DFT code, another plane-wave PAW code.", "dft": "Plane-wave PAW DFT in VASP 6.6.1, with a cutoff of 500 eV, a 2×2 mesh of k-points shifted from Γ by 0.5 and 0.5 of a step, Gaussian smearing of 0.01 eV and a dipole correction. Each gas is one molecule in a box, at the same cutoff. The PAW datasets are VASP's Ge_GW, H_GW and Si, whose projectors are applied in real space on slabs. Structures were converged on r²SCAN+rVV10's own forces, to 0.03 eV/Å unless a doubt says otherwise, by our optimiser, in which a learned potential only chooses the next point. Each energy is then a single point from a fresh start, with its total moment held at a whole number. Where a closed shell on a slab had orbitals that polarise easily, or a narrow gap, a start with opposed moments was tried too, and a triplet if that won, if the gap was narrow or, in r²SCAN+rVV10, if one atom had filled and empty levels close together. A molecule with a small gap was tried at other total moments. Other methods began from r²SCAN+rVV10's moments, and on a slab kept an open shell's total. The lowest state is given, and that search can miss a lower one. The values in HSE06-D3(BJ), rev-vdW-DF2 and RPBE are such single points on r²SCAN+rVV10's structures, and not those methods' own minima or saddles. RPBE has no dispersion term, so can put a state that dispersion binds, as it does a large adsorbed molecule, far too high. Short launches in RPBE start each run, seed its spins, and print the charges of r²SCAN+rVV10's orbitals, which they then hold still. Their energies and forces, of which VASP can warn, aren't used. HSE06's exact exchange is on VASP's coarser grid (PRECFOCK = Fast), which by an estimate puts about 1% of such cases off by 0.02 to 0.05 eV, or over 10% of a small value.", "search": "Paths were searched with the potential PET-MAD (PET-MAD-S 1.6, learned from r²SCAN without spin), with D3(BJ) added. From 3 choices of reacting atoms it relaxed 101 poses with the bonds half made, tried to climb from 10 of them to saddles, and drove the bonds from 10 other starts, and found 6 paths, repeats included. 2 of the lowest paths were then tried in DFT. The record gives the lowest, preferring those without side reactions. A lower path, or another reaction altogether, may exist. Beside those counts, a second search from 25 new starts, with another learned potential, offered DFT one further path. The lowest product was also sought by a second search, from new starts.", "clusters": "A value “on a cluster” is the slab's in HSE06-D3(BJ), plus the named method's less HSE06-D3(BJ)'s on H12Ge3Si2, which is cut from each structure around the reacting atoms, with H on its 8 cut bonds. A gas is its own cluster. Those runs are PySCF's, all-electron and scalar-relativistic (X2C), with density fitting and no counterpoise correction. The functionals are in x2c-TZVPPall with added diffuse functions, and the VV10 and rVV10 terms are evaluated on densities that were converged without them. CCSD(T) is on restricted Hartree–Fock orbitals in x2c-TZVPPall, with a frozen core, and without the empty natural orbitals that MP2 and HSE06 hardly fill. MP2 adds those orbitals and the step to x2c-QZVPPall with diffuse functions, without extrapolating. Whatever the cluster leaves out, such as most of a molecule's binding by dispersion, stays the hybrid's. As a test of the cut, the change from r²SCAN+rVV10 to HSE06-D3(BJ) in the reaction energy differs by 0.11 eV between cluster and slab, or 4% of that value. In six steps of deposition, ωB97M-V's values on a cluster lay a mean 0.07 eV (6%) from its values on the whole slab in our DFT code, mostly binding more, and 0.19 eV (25%) for one adsorption.", "zero_point_terms": "They are harmonic, from the vibrations of 9 atoms at and around the reacting bonds, with all the others held. DFT's are from central differences of 0.03 Å, which soften the turning of an X–H, so that a free H₂'s or HF's reads up to about 200i cm⁻¹. "}, "known_errors": ["Against seven measured activation energies of eliminations from silanes, halodisilanes and germanes in the gas, r²SCAN+rVV10 with zero-point terms was off by 0.18 eV on average (8%), and missed our mark on the changes between like reactions (0.28 eV off, or about 100% of their mean size). On those molecules ωB97M-V (7%) and CCSD(T) (5%) met our marks. Taking SiF₂, SiCl₂, GeCl₂ or GeBr₂ out of a whole dimer on a perfect (100) terrace needed about twice the energy that their measured desorption temperatures imply (2.1 eV or 93% more, for an assumed prefactor of 10¹⁴ per second), which missed our mark, so a real face probably loses them by another route. These checks, and any counts of repeated searches, are from calculations in our DFT code, another code. The quickest 26 of 28 steps that were searched afresh in both codes had the same sort of outcome, though in one a search found only a part of the path. Their r²SCAN+rVV10 barriers and other energies differed by a mean 0.018 eV (under 2%), and by at most 0.05 eV but for two reaction energies (0.13 and 0.28 eV), whose searches probably found different products. The other 2 weren't compared.", "In a random 44 steps with a whole barrier, a harder search from another seed moved that by a mean 0.04 eV (3%), and lowered no highest saddle by over 0.05 eV, but in two it found only a barrier 0.3 or 0.5 eV (5 or 48%) higher. Of eight with a partial or stray path, it lowered one by 1.05 eV (75% of those barriers' mean). Of 11 with no barrier, it gave a saddle in one. ", "Energies are electronic ones, extrapolated to no smearing, with no zero-point, thermal or entropy terms and no spin–orbit coupling. They hold for this slab and coverage, and the slab's size wasn't varied for this case.", "A surface that earlier steps prepared may not be in its lowest form. ", "The earlier steps leave the group in a pit, where its neighbours' new atoms can press on it, and its leaving relieves that strain. "], "doubts": ["The alloy is one random arrangement, with each layer half Ge and every dimer Si–Ge, whereas Ge gathers at a real face.", "Some of these results are doubtful; see the notes after them."], "reacting_bonds": {"mechanism_searched": "The reacting Si atom hands H to the Si atom below it, and leaves.", "site_and_mechanism": "directly", "bonds_to_form": ["Si47–H81"], "bonds_to_break": ["Si55–H81", "Si55–Si47"]}, "outcome": "No saddle was found. The atoms were dragged into the product's bonding, and fell out of it when they were let go. So as far as it was followed, the step needs only the rise to the products apart. The rest of the way to the gas wasn't calculated.", "values": [{"quantity": "rise with no saddle", "definition": "The energy of the products apart less that of the surface before the step. r²SCAN+rVV10 found no saddle on the way. The other methods didn't test for one.", "eV": {"r²SCAN+rVV10": 2.84, "CCSD(T) on a cluster": 2.66, "HSE06-D3(BJ)": 2.91, "rev-vdW-DF2": 2.65, "RPBE": 2.09, "ωB97M-V on a cluster": 2.59}, "agreement": "The slab's 3 methods with dispersion span 0.26 eV, or 9% of r²SCAN+rVV10's value.", "zero_point_term_to_add_eV": {"r²SCAN+rVV10": -0.17}}, {"quantity": "reaction energy", "definition": "The energy of the products apart less that of the surface before the step. It's negative where the step releases energy. The surface after is the lowest of 2 relaxed forms.", "eV": {"r²SCAN+rVV10": 2.84, "CCSD(T) on a cluster": 2.66, "HSE06-D3(BJ)": 2.91, "rev-vdW-DF2": 2.65, "RPBE": 2.09, "ωB97M-V on a cluster": 2.59}, "agreement": "The slab's 3 methods with dispersion agree on the sign, and span 0.26 eV, or 9% of r²SCAN+rVV10's value. RPBE, without dispersion, has the same sign as r²SCAN+rVV10.", "zero_point_term_to_add_eV": {"r²SCAN+rVV10": -0.17}}], "notes": ["A separate search over sites and conformers found no product of this equation alone that lies more than 0.05 eV below this path's."], "states": {"about": "All of these are r²SCAN+rVV10's, unless a key names another method. An atom's number is its place in the cell, and a bonded neighbour is any atom within about 1.3 times the sum of the covalent radii, which at a saddle can be a mere contact. Energies count from the surface before the step, with any arriving gas far away. Stiff vibrations are the harmonic ones above 1300 cm⁻¹, of the atoms around the reacting bonds alone. A slab's gap and edges are those of the whole thin slab at its k-points, surface states and underside included, so they aren't the material's own. Those points omit Γ, so they can overstate even the slab's gap, and serve only to compare states. Where a molecule has no bound empty level, its LUMO is a state of its box. The dipole is the whole cell's, and is positive where its positive end is on top. Bader's charges are left out where their basins were doubtful, and on a slab with covalent bonds between like atoms, where their signs can mislead. Hirshfeld's are on another scale, and are usually several times smaller. ", "in_order": [{"state": "the surface before the step", "is": "a minimum", "energy_eV": 0.0, "lengths_Å": {"Si47–H81": 3.26, "Si55–H81": 1.48, "Si55–Si47": 2.35}, "stiff_vibrations_per_cm": [2081, 2163, 2194, 2209], "bonded_neighbours_Å": {"Si47": "Si55 2.35, Ge50 2.39, Ge39 2.40, Ge38 2.42", "Si55": "H81 1.48, H83 1.49, H79 1.49, Si47 2.35", "H81": "Si55 1.48"}, "hirshfeld_charges_e": {"Si47": 0.02, "Si55": 0.19, "H81": -0.07}, "gap_eV": {"r²SCAN+rVV10": 1.8, "HSE06-D3(BJ)": 2.21}, "band_edges_from_the_vacuum_eV": {"r²SCAN+rVV10": {"highest_filled": -5.1, "lowest_empty": -3.3}, "HSE06-D3(BJ)": {"highest_filled": -5.3, "lowest_empty": -3.1}}, "dipole_e_Å": -0.02}, {"state": "the path's start", "is": "a minimum", "energy_eV": 0.0, "lengths_Å": {"Si47–H81": 3.26, "Si55–H81": 1.49, "Si55–Si47": 2.35}}, {"state": "the path's end", "is": "no minimum, but the point to which the atoms were dragged", "energy_eV": 2.55, "lengths_Å": {"Si47–H81": 1.5, "Si55–H81": 2.96, "Si55–Si47": 4.0}}, {"state": "the surface after the step", "is": "a minimum", "lengths_Å": {"Si47–H81": 1.48}, "stiff_vibrations_per_cm": [2091, 2192], "bonded_neighbours_Å": {"Si47": "H81 1.48, Ge50 2.38, Ge38 2.38, Ge39 2.40", "H81": "Si47 1.48"}, "hirshfeld_charges_e": {"Si47": 0.07, "H81": -0.07}, "gap_eV": {"r²SCAN+rVV10": 1.82, "HSE06-D3(BJ)": 2.23}, "band_edges_from_the_vacuum_eV": {"r²SCAN+rVV10": {"highest_filled": -5.07, "lowest_empty": -3.25}, "HSE06-D3(BJ)": {"highest_filled": -5.29, "lowest_empty": -3.06}}, "dipole_e_Å": 0.01}, {"state": "the leaving gas", "is": "a molecule of SiH₂", "stiff_vibrations_per_cm": [2037, 2038], "bonded_neighbours_Å": {"Si55": "H83 1.52, H79 1.52"}, "hirshfeld_charges_e": {"Si55": 0.22}, "homo_lumo_gap_eV": {"r²SCAN+rVV10": 2.24, "HSE06-D3(BJ)": 3.01}}]}, "structures": {"about": "Positions in Å of the reacting groups and the atoms that hold them, with the vacuum along +z. The minima and saddles are r²SCAN+rVV10's. The slab is periodic in its plane, so two bonded atoms may be printed a cell apart.", "the path's start": "Ge38 11.10 8.44 12.53; Ge39 8.28 11.03 12.61; Si47 9.62 9.62 14.02; Ge50 8.72 7.69 15.12; Si55 9.94 10.98 15.92; H79 8.68 10.78 16.69; H81 11.08 10.56 16.78; H83 10.04 12.43 15.62", "the surface after the step": "Ge38 11.08 8.37 12.45; Ge39 8.32 11.05 12.63; Si47 9.65 9.55 13.94; Ge50 8.74 7.71 15.14; H81 10.44 10.33 14.93"}, "notes_on_the_results": {"doubts": ["Another proposed path, which might be lower, came to nothing in DFT. What was to leave only moved into another bond."]}, "run_times": ["search for the lowest product with the learned potential PET-MAD and D3(BJ), 3 runs (82 to 84 atoms): 160 to 214 s each on 16 vCPUs (AMD EPYC).", "relaxations with the learned potential PET-MAD and D3(BJ) (84 atoms): 167 s on 8 vCPUs (AMD EPYC).", "search for the step's paths with the learned potential PET-MAD and D3(BJ) (84 atoms): 2,015 s on 16 vCPUs (AMD EPYC).", "starts for a second search with the learned potential PET-MAD and D3(BJ) (84 atoms): 467 s on 8 vCPUs (AMD EPYC).", "searches for saddles and their ends with a learned potential, and not DFT (84 atoms): 35 s on one shared H100.", "single points on a second search's paths with the learned potential PET-MAD and D3(BJ) (84 atoms): 39 s on 4 vCPUs (AMD EPYC).", "first guesses at the step's saddles with the learned potential PET-MAD and D3(BJ) (84 atoms): 378 s on 16 vCPUs (AMD EPYC).", "relaxations with a learned potential, and not DFT (81 atoms): 3 s on one shared H100.", "checks of the proposed structures with the learned potential PET-MAD and D3(BJ) (84 atoms): 16 s on 8 vCPUs (AMD EPYC).", "single points of a molecule or a capped cluster in HSE06-D3(BJ), ωB97M-V, r²SCAN+rVV10, in a triple-zeta basis, in PySCF, 3 runs (3 to 17 atoms): 26 to 242 s each on 8 vCPUs (Intel Xeon).", "CCSD(T) of a molecule or a capped cluster in a triple-zeta basis, with MP2 in a quadruple-zeta one, in PySCF (17 atoms): 520 s on 16 vCPUs (AMD EPYC).", "CCSD(T) of a molecule or a capped cluster in a triple-zeta basis, with MP2 in a quadruple-zeta one, in PySCF, 2 runs (3 to 14 atoms): 25 to 282 s each on 8 vCPUs (Intel Xeon)."]}